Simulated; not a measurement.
{"series": "The residual resistivity of amorphous Cu–P", "what_changes": "the share of P", "about": "These values are gathered from the members' own records, and the series may have further members that aren't given here. A pair of members is compared in the methods that have both. The methods disagree on it if two put it in opposite orders, each by more than any stated margin, and it's otherwise too close to tell if one is within that margin. Signs are counted likewise. A percentage is null where the mean size is within the margin. Agreement between methods doesn't show that they're right.", "quantities": [{"quantity": "the residual resistivity, in µΩ·cm", "methods_and_checks": ["The Kubo–Greenwood formula on plane-wave DFT in VASP, with our own extrapolation from an added scattering rate η to none, in three glasses of about 140 atoms that a learned potential quenched, with their atoms at rest after relaxations by a learned potential and then PBEsol. The cells' scatter leaves a value unsure by several per cent or more, in all the methods alike, so close members' order is unsure. We haven't tested the size of the glass's cell, or the speed of its quench. This method missed its lab check on glasses. r²SCAN (or PBEsol, for one with moments) was off by a factor of 1.5 on average, where our limit for passing is 1.35, against the measured resistivities of 14 amorphous alloys of transition metals with Si, Al or N. It was too low for 12 of them, and sevenfold too low for the richest in Si. It also put two of Ti with Si in the wrong order, among three pairs that differ only in composition. All were of two elements, only one had N, and none had Cu, Ru, Rh, Ir, B, C, O or two transition metals."], "members": [{"member": "20.0 at.% P", "r²SCAN": 157.0, "PBEsol": 141.0, "LDA": 141.0}, {"member": "35.0 at.% P", "r²SCAN": 242.0, "PBEsol": 218.0, "LDA": 217.0}], "agreement": {"margin": 10.0, "all methods": {"on_each_member's_sign": {"agree": 2, "disagree": 0}, "on_each_pair's_order": {"agree": 1, "disagree": 0}}, "PBEsol against r²SCAN": {"on_each_member's_sign": {"agree": 2, "disagree": 0}, "on_each_pair's_order": {"agree": 1, "disagree": 0}, "mean_difference": -20.0, "mean_absolute_difference_as_percent_of_the_mean_size": 10.0, "mean_absolute_difference_in_changes_between_members_as_percent_of_their_mean_size": 9.4}, "LDA against r²SCAN": {"on_each_member's_sign": {"agree": 2, "disagree": 0}, "on_each_pair's_order": {"agree": 1, "disagree": 0}, "mean_difference": -20.5, "mean_absolute_difference_as_percent_of_the_mean_size": 10.3, "mean_absolute_difference_in_changes_between_members_as_percent_of_their_mean_size": 10.6}}}]}